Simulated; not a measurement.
{"material": "amorphous SiO₂/largely crystalline HfO₂ with an oxide layer of 75% Al and 25% Hg", "family": "dipole layers between amorphous silica and largely crystalline hafnia", "design": {"dopant": "Al", "codopant": "Hg", "share": 25}, "added_cations_1e14_per_cm2": {"Al": 5.44, "Hg": 1.81}, "method": "Learned potentials made this structure. NEP89 quenched the two films, and PET-MAD relaxed them, and then, with every mass set to 25 u, melted the middle of the stack at 5000 K, held it at 3200 K for 4.5 ps, cooled it to 1400 K in 9 ps and then to 100 K, and relaxed it. r²SCAN at 500 eV (PAW, Γ point, dipole correction) then relaxed it for up to 12 steps, towards 0.12 eV/Å. Atoms tagged 0 stayed where the potentials put them, and those tagged 2 moved as one body. The undoped stacks' and crystalline oxides' values were calculated beforehand in the DFT code, with the same PAW files. A threshold shift is the vacuum step of a blank, which is the same stack with a layer of HfO₂, less this stack's.", "check_against_measurements": "This method missed its check: for six elements, differences between mean shifts were 0.32 V off, where 0.25 was allowed and predicting no change gives 0.44. That supports a large change's direction, and not its size. The other quantities are unchecked. Measured with Al alone, in other stacks: +40 mV for each 10¹⁴/cm² (Suarez-Segovia et al., IEEE Electron Device Letters), and +0.12 V for 0.56 nm of its oxide (Zheng et al., IEEE Transactions on Electron Devices, 2022). No measured shift was compared for Hg.", "limits": "There is no silicon channel, gate metal or fixed charge, and the layer was put at the interface by hand. The potentials have no explicit long-range electrostatics. PET-MAD's energies favour large dipoles more than r²SCAN's do, so it probably exaggerates differences between layers. The slab's free faces can set its gap. The melt's height is fixed by an assumed volume for each oxide, which the added thickness mostly repeats.", "note": "This is one small glass. Its step scatters from glass to glass by 0.6 to 1.2 V, depending on the layer, so only the mean of many is a prediction. A state's shares are as the DFT code divides it among the atoms, and another division would give other shares.", "zero_of_the_shifts": "The blank only adds HfO₂ to HfO₂, which should shift nothing, yet its vacuum step lies 0.26 ± 0.05 V from that of the stack with no layer, for an unknown cause. So the zero of these shifts is unsure by about that much, and those from the blank were mostly more negative than the measured ones.", "threshold_shift_of_all_cells_V": {"mean": -0.363, "standard_error": 0.088, "cells": 101, "mean_from_the_stack_with_no_layer": -0.082}, "left_out_of_the_mean_because": "the gap was under 0.2 eV", "r2SCAN": {"vacuum_step_hafnia_less_silica_eV": -1.149, "slab_gap_eV": 0.06, "highest_filled_state_shares": {"Si": 0.0, "O": 0.89, "Hf": 0.03, "Hg": 0.06, "Al": 0.03}, "lowest_empty_state_shares": {"Si": 0.01, "O": 0.47, "Hf": 0.0, "Hg": 0.5, "Al": 0.02}, "threshold_shift_V": -0.783, "largest_force_left_eV_per_angstrom": 0.499, "dopants": {"Al": {"effective_coordination_number": 4.0, "oxygen_bond_angstrom": 1.783, "share_of_its_oxygens_on_Si": 0.12, "share_of_its_oxygens_on_Hf": 0.56}, "Hg": {"effective_coordination_number": 1.96, "oxygen_bond_angstrom": 2.174, "share_of_its_oxygens_on_Si": 0.2, "share_of_its_oxygens_on_Hf": 0.2}}, "Si_O_Si_bridges": 46, "oxygens_on_one_Si": 4, "O_O_bonds": 0}, "structure_from_the_learned_potentials": {"cell_angstrom": [10.5, 10.5, 29.0], "elements": "Si O O O O Si Si O O O Si O Si O O Si Si O Si Si O O O O O O O Si O O Si O O O O O O O Si O Si Si O O Si O Si O O O O Si O O O O Si O O O Si O O Si O O Si O O Si Si Si O Hf Hf O O O O O O O O Hf O Hf O O O O O Hf O Hf O Hf O O O O O Hf Hf O O Hf Hf O O O O O Hf Hf O O O O Hf Hf O O O O Hf Hf O O O O Hf Hf O O Hf Hf O Hf Hf O O O Hf O O Hg Al O Al O O O Al O O O Al O Hg O Al O Al", "tags": "0000010110110111001010101011001011000011011001010110110111100001101001002212221211111122212121211221211122121112221111221221121112222221122122111111111111111111111", "positions_angstrom": [[2.89, 8.423, 5.95], [7.888, 6.806, 6.299], [8.286, 2.009, 7.277], [9.665, 8.575, 5.802], [4.387, 8.602, 5.375], [9.358, 2.813, 14.715], [6.776, 9.222, 8.832], [4.182, 3.378, 9.931], [0.11, 4.836, 12.682], [8.072, 8.752, 7.968], [9.523, 1.092, 12.276], [0.302, 5.705, 10.234], [1.938, 3.24, 7.018], [7.285, 0.02, 9.641], [8.476, 6.207, 13.185], [9.2, 5.86, 10.073], [1.843, 8.073, 8.492], [3.144, 2.26, 6.538], [8.341, 7.598, 12.332], [1.388, 6.0, 6.492], [6.166, 2.046, 10.729], [4.971, 0.527, 5.785], [1.036, 9.585, 14.908], [1.742, 9.541, 5.593], [8.504, 4.73, 11.044], [8.966, 5.626, 8.487], [8.77, 7.283, 10.747], [8.978, 4.786, 12.62], [0.643, 9.047, 7.95], [0.4, 2.81, 6.713], [0.378, 1.325, 10.322], [2.182, 4.626, 6.255], [4.264, 7.679, 11.44], [8.643, 2.413, 16.069], [7.006, 9.18, 5.54], [5.868, 2.868, 6.23], [1.496, 6.551, 8.024], [10.315, 5.756, 6.195], [2.668, 7.928, 11.529], [6.19, 8.135, 9.84], [8.16, 8.385, 6.374], [6.757, 0.592, 11.075], [7.94, 0.764, 12.144], [10.125, 0.452, 6.323], [8.85, 5.644, 6.863], [1.977, 1.635, 10.29], [0.329, 9.528, 6.413], [2.097, 8.259, 10.039], [4.987, 1.571, 8.289], [9.97, 2.352, 11.255], [2.008, 6.545, 12.044], [9.874, 1.693, 7.294], [10.464, 0.08, 11.329], [5.602, 10.06, 11.563], [2.157, 7.042, 5.515], [6.74, 7.87, 12.374], [5.659, 8.431, 11.353], [2.13, 4.089, 11.206], [9.193, 8.746, 13.027], [5.635, 9.435, 7.705], [4.702, 1.822, 6.696], [6.578, 3.609, 8.591], [3.113, 8.473, 7.568], [1.148, 5.298, 11.545], [9.806, 1.471, 13.844], [1.97, 3.516, 8.602], [2.596, 3.123, 10.035], [10.328, 1.296, 8.779], [8.047, 4.34, 6.399], [5.511, 2.661, 9.4], [7.188, 3.207, 7.121], [5.518, 9.542, 6.092], [3.498, 2.048, 21.797], [10.497, 0.578, 23.19], [1.665, 7.382, 18.196], [6.993, 2.047, 21.802], [5.242, 4.535, 23.567], [5.248, 6.976, 23.618], [5.236, 0.726, 19.853], [5.249, 9.784, 23.563], [10.394, 1.095, 17.989], [3.708, 6.165, 17.563], [8.838, 8.662, 19.993], [3.516, 10.028, 19.45], [5.301, 8.532, 16.441], [10.46, 4.775, 19.588], [10.494, 4.575, 21.61], [10.492, 7.299, 21.805], [0.003, 9.826, 21.606], [6.956, 0.948, 17.929], [1.75, 9.782, 23.561], [5.412, 7.453, 18.047], [3.495, 4.576, 21.612], [3.552, 4.797, 19.418], [10.495, 2.05, 21.804], [6.929, 4.849, 19.48], [10.496, 8.678, 17.959], [3.496, 7.296, 21.807], [8.743, 4.535, 23.566], [8.641, 5.939, 19.795], [7.0, 7.295, 21.799], [1.584, 2.256, 18.119], [8.705, 7.329, 18.238], [5.181, 8.65, 19.788], [1.75, 1.723, 23.614], [3.498, 0.577, 23.188], [5.287, 2.114, 18.352], [8.742, 6.979, 23.625], [8.717, 0.679, 19.704], [1.872, 0.718, 19.448], [8.83, 3.39, 19.867], [3.502, 9.821, 21.607], [6.996, 5.829, 23.194], [8.744, 3.165, 22.092], [5.232, 3.414, 19.999], [1.751, 8.684, 19.964], [7.214, 8.705, 18.077], [10.439, 6.195, 18.221], [6.995, 0.58, 23.193], [8.745, 8.415, 22.09], [1.979, 1.971, 13.674], [1.743, 4.531, 23.566], [8.75, 9.788, 23.558], [5.191, 5.927, 19.682], [8.605, 2.142, 18.096], [1.745, 8.412, 22.09], [9.146, 6.499, 16.224], [1.622, 3.432, 19.936], [3.493, 3.247, 18.091], [5.243, 1.728, 23.62], [5.245, 3.167, 22.092], [5.249, 8.413, 22.091], [1.739, 6.974, 23.62], [6.996, 9.825, 21.609], [10.491, 5.827, 23.195], [7.033, 10.081, 19.485], [1.903, 5.959, 19.626], [1.746, 3.165, 22.09], [3.493, 5.827, 23.197], [1.404, 6.248, 16.368], [8.744, 1.728, 23.619], [6.997, 4.573, 21.611], [10.479, 10.073, 19.428], [6.973, 6.2, 17.893], [6.898, 3.45, 18.053], [9.854, 8.119, 15.008], [1.858, 3.24, 14.836], [1.808, 1.931, 16.157], [10.446, 5.256, 16.512], [0.12, 3.871, 15.146], [3.072, 4.417, 15.116], [3.272, 7.4, 14.854], [4.063, 9.703, 16.501], [3.113, 8.806, 17.799], [8.453, 3.63, 13.615], [3.385, 10.236, 15.002], [2.529, 8.801, 14.265], [0.059, 3.768, 17.764], [5.141, 2.715, 15.301], [4.068, 0.581, 17.636], [1.842, 0.687, 14.838], [2.394, 9.076, 12.569], [3.057, 5.998, 15.81]]}, "structure_after_r2SCAN": {"cell_angstrom": [10.5, 10.5, 29.0], "elements": "Si O O O O Si Si O O O Si O Si O O Si Si O Si Si O O O O O O O Si O O Si O O O O O O O Si O Si Si O O Si O Si O O O O Si O O O O Si O O O Si O O Si O O Si O O Si Si Si O Hf Hf O O O O O O O O Hf O Hf O O O O O Hf O Hf O Hf O O O O O Hf Hf O O Hf Hf O O O O O Hf Hf O O O O Hf Hf O O O O Hf Hf O O O O Hf Hf O O Hf Hf O Hf Hf O O O Hf O O Hg Al O Al O O O Al O O O Al O Hg O Al O Al", "tags": "0000010110110111001010101011001011000011011001010110110111100001101001002212221211111122212121211221211122121112221111221221121112222221122122111111111111111111111", "positions_angstrom": [[2.89, 8.423, 5.95], [7.888, 6.806, 6.299], [8.286, 2.009, 7.277], [9.665, 8.575, 5.802], [4.387, 8.602, 5.375], [9.247, 2.607, 14.718], [6.776, 9.222, 8.832], [4.179, 3.365, 9.959], [0.05, 4.824, 12.71], [8.072, 8.752, 7.968], [9.558, 1.019, 12.243], [0.288, 5.668, 10.256], [1.938, 3.24, 7.018], [7.278, 0.027, 9.646], [8.231, 5.97, 13.106], [9.186, 5.761, 10.062], [1.843, 8.073, 8.492], [3.144, 2.26, 6.538], [8.238, 7.411, 12.319], [1.388, 6.0, 6.492], [6.154, 2.052, 10.754], [4.971, 0.527, 5.785], [0.806, 9.346, 14.939], [1.742, 9.541, 5.593], [8.535, 4.559, 10.979], [8.966, 5.626, 8.487], [8.655, 7.14, 10.752], [8.929, 4.614, 12.569], [0.643, 9.047, 7.95], [0.4, 2.81, 6.713], [0.392, 1.284, 10.297], [2.182, 4.626, 6.255], [4.231, 7.729, 11.498], [8.49, 2.129, 16.012], [7.006, 9.18, 5.54], [5.868, 2.868, 6.23], [1.496, 6.551, 8.024], [10.315, 5.756, 6.195], [2.624, 7.909, 11.534], [6.17, 8.183, 9.883], [8.16, 8.385, 6.374], [6.774, 0.6, 11.068], [7.969, 0.714, 12.148], [10.125, 0.452, 6.323], [8.85, 5.644, 6.863], [1.991, 1.615, 10.305], [0.329, 9.528, 6.413], [2.095, 8.255, 10.045], [4.987, 1.571, 8.289], [10.022, 2.304, 11.291], [1.999, 6.505, 12.045], [9.874, 1.693, 7.294], [10.474, 0.017, 11.287], [5.6, 10.104, 11.62], [2.157, 7.042, 5.515], [6.696, 7.89, 12.425], [5.632, 8.464, 11.383], [2.101, 4.037, 11.243], [9.229, 8.439, 13.05], [5.635, 9.435, 7.705], [4.702, 1.822, 6.696], [6.578, 3.609, 8.591], [3.113, 8.473, 7.568], [1.118, 5.26, 11.57], [9.903, 1.307, 13.847], [1.97, 3.516, 8.602], [2.587, 3.118, 10.028], [10.328, 1.296, 8.779], [8.047, 4.34, 6.399], [5.511, 2.663, 9.392], [7.188, 3.207, 7.121], [5.518, 9.542, 6.092], [3.297, 1.675, 21.817], [10.296, 0.205, 23.21], [1.474, 7.078, 18.243], [6.792, 1.675, 21.822], [5.041, 4.162, 23.587], [5.047, 6.603, 23.638], [5.021, 0.389, 19.885], [5.048, 9.412, 23.583], [10.225, 0.789, 18.011], [3.536, 5.928, 17.539], [8.626, 8.335, 20.0], [3.301, 9.682, 19.506], [5.048, 8.283, 16.487], [10.263, 4.44, 19.622], [10.293, 4.203, 21.63], [10.291, 6.926, 21.825], [-0.198, 9.454, 21.626], [6.734, 0.619, 17.932], [1.549, 9.409, 23.581], [5.258, 7.126, 18.066], [3.294, 4.203, 21.632], [3.377, 4.472, 19.474], [10.294, 1.677, 21.824], [6.751, 4.504, 19.502], [10.292, 8.361, 17.995], [3.294, 6.924, 21.828], [8.542, 4.162, 23.586], [8.461, 5.599, 19.847], [6.799, 6.922, 21.819], [1.422, 1.926, 18.206], [8.525, 7.02, 18.343], [4.958, 8.317, 19.759], [1.548, 1.351, 23.634], [3.297, 0.205, 23.208], [5.09, 1.79, 18.431], [8.54, 6.607, 23.645], [8.509, 0.349, 19.681], [1.677, 0.382, 19.503], [8.633, 3.044, 19.837], [3.3, 9.449, 21.627], [6.795, 5.456, 23.214], [8.543, 2.792, 22.112], [5.043, 3.094, 20.02], [1.574, 8.325, 19.973], [7.015, 8.387, 18.079], [10.258, 5.89, 18.263], [6.793, 0.207, 23.213], [8.544, 8.042, 22.11], [1.933, 1.797, 13.697], [1.542, 4.159, 23.586], [8.548, 9.415, 23.578], [5.008, 5.608, 19.672], [8.407, 1.801, 18.107], [1.544, 8.04, 22.11], [8.962, 6.176, 16.276], [1.407, 3.069, 19.942], [3.309, 2.954, 18.092], [5.042, 1.355, 23.64], [5.044, 2.794, 22.112], [5.047, 8.04, 22.111], [1.538, 6.601, 23.64], [6.795, 9.452, 21.629], [10.29, 5.455, 23.216], [6.822, 9.749, 19.51], [1.728, 5.606, 19.622], [1.545, 2.793, 22.11], [3.292, 5.454, 23.217], [1.242, 5.887, 16.371], [8.542, 1.355, 23.639], [6.796, 4.2, 21.631], [10.28, 9.751, 19.454], [6.818, 5.87, 17.926], [6.684, 3.113, 18.044], [9.453, 7.663, 14.959], [1.683, 3.096, 14.974], [1.532, 1.728, 16.141], [10.276, 4.969, 16.605], [-0.031, 3.678, 15.141], [2.967, 4.185, 15.048], [3.028, 7.214, 14.882], [3.803, 9.449, 16.552], [2.793, 8.594, 17.769], [8.436, 3.393, 13.521], [3.145, 10.104, 15.018], [2.272, 8.596, 14.267], [-0.105, 3.472, 17.762], [4.097, 1.62, 13.799], [3.827, 0.347, 17.633], [1.458, 0.46, 14.911], [2.288, 9.028, 12.596], [2.897, 5.773, 15.814]]}, "run_times": ["melt and quench of 2 cells with the learned potential PET-MAD, 64 runs (163 atoms): 2,232 to 5,127 s each on 4 vCPUs (AMD EPYC, Intel Xeon).", "r²SCAN relaxation, 123 runs (163 atoms): 96 to 1,731 s each on 16 vCPUs (AMD EPYC, Intel Xeon).", "HSE06 single point, 3 runs (163 atoms): 412 to 767 s each on 16 vCPUs (AMD EPYC, Intel Xeon)."]}